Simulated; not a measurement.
{"formula": "PrFe2Si2", "space_group": "I4/mmm", "property": "magnetic ordering temperature, exchange couplings and magnons", "method": {"name": "r²SCAN linear response, with a classical Monte Carlo", "program": "Our DFT code and UppASD 6.0.2"}, "notes": ["These values belong to the calculated collinear order, which may well not be the real one, and another order would have others.", "The spins are turned slightly, with all the electrons free to relax, and the energy is mapped on E = −Σ J e·e over pairs of unit vectors, so a positive J favours parallel spins.", "The Curie–Weiss temperature is much rougher than an ordering temperature, and can have the wrong sign where couplings compete.", "A coupling's neighbours are the number of such pairs that an atom of its first site has, on average.", "The remaining notes are on the crystal's structure and ground state.", "Pr is calculated as trivalent, with its 4f electrons held in the core, so their moment and levels are left out. Its PAW file is pslibrary's, regenerated with an added f projector that was set by agreement with VASP.", "r²SCAN puts the magnetic metals Cr, Fe and Co too low in energy beside many of their compounds, so one that has been made can seem unstable, most of all where that element is among its competing phases.", "r²SCAN can give a metal moments that are too large, or that the real one lacks, and can choose the wrong order."], "structure": {"cell": {"a": 3.986, "c": 10.545}, "sites": [["Pr", "2a", 0, 0, 0], ["Fe", "4d", 0, 0.5, 0.25], ["Si", "4e", 0, 0, 0.3811]], "relaxed_in": "r²SCAN", "starting_structure": "a measured one from the Crystallography Open Database"}, "values": {"curie_temperature_without_4f_moments_K": 814, "mean_field_temperature_without_4f_moments_K": 1360, "curie_weiss_temperature_without_4f_moments_K": 1360, "model_keeps_the_order": true, "magnon_bandwidth_meV": 615, "spin_wave_stiffness_meV_Å2": 436, "exchange_stiffness_pJ_per_m": 11, "mean_spins_with_what_they_induce_μB": {"Fe": 2.55}, "chief_couplings": [{"pair": "Fe–Fe", "distance_Å": 2.82, "neighbours": 4, "J_meV": 88.3}, {"pair": "Fe–Fe", "distance_Å": 3.99, "neighbours": 4, "J_meV": -6.2}, {"pair": "Fe–Fe", "distance_Å": 5.27, "neighbours": 2, "J_meV": -4.5}, {"pair": "Fe–Fe", "distance_Å": 5.64, "neighbours": 4, "J_meV": 5.4}, {"pair": "Fe–Fe", "distance_Å": 5.98, "neighbours": 8, "J_meV": -2.9}, {"pair": "Fe–Fe", "distance_Å": 6.61, "neighbours": 8, "J_meV": 7.3}]}, "measured": ["The measured Néel temperature of its Pr atoms is 7.7 K, from the specific heat (quoted by Szytuła, Materials Science-Poland, 2007). The calculation holds the 4f electrons of Pr in the core, and so leaves out their moments."], "ground_state": {"method": "r²SCAN", "program": "our DFT code", "energy_above_hull_meV_per_atom": 9, "magnetic_order_without_4f_moments": "ferromagnetic", "kind_of_order_is_decided_in_this_method": null}, "notes_on_the_results": {"notes": ["In this calculation it is a metal. The 4f spins of Pr are left out, since those electrons are held in the core. So these results are for the other spins alone. In the real crystal the 4f spins couple to those, which can change the order, its temperature and its magnons, most where the other spins' own couplings are weak.", "All of one atom's couplings add up to: Fe +351 meV. The model fades them out between 12 and 24 Å, and each sum is of the faded ones, though the chief couplings are given whole.", "In the model this order is stable against every small turn, so no spiral, canting or other order lies lower.", "The magnons are from linear spin-wave theory without anisotropy. Their stiffness is the geometric mean of three principal values that run from 300 to 530 meV Å². The higher magnons would be broadened by the electrons' spin flips.", "The response is on a k-mesh of 1,125 points, with a smearing of 0.1 eV.", "A metal's distant couplings converge slowly. In our test on 142 metals of up to 16 atoms, by the force theorem, a k-mesh 1.5 times as fine, with the couplings faded out by 36 Å, changed the mean-field temperature by a median 1%. It changed those stiffnesses and magnon speeds that we would give as values by a median 3%, and one in ten by over 14%, and it reversed the order's stability against small turns in 9 of the metals.", "The remaining notes are on the crystal's structure and ground state.", "Whether the kind of order is decided isn't given, since it didn't pass our checks."]}, "run_times": {"this_property": ["Our DFT code, r²SCAN single point (5 atoms, 200 k-points, spin-polarised, light settings): 7 s on 4 vCPUs (AMD EPYC).", "Our DFT code, r²SCAN single point with exchange couplings (5 atoms, 1,125 k-points, spin-polarised): 6.7 min on 4 vCPUs (Intel Xeon).", "UppASD, classical Heisenberg Monte Carlo temperature scan with the model's ground state and spin waves (2 spins and 1,408 couplings per cell, supercells of some thousands of spins): 5.1 min on 4 vCPUs (AMD EPYC).", "Together these used 48 vCPU-minutes."]}}